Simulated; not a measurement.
{"material": "amorphous SiO₂/largely crystalline HfO₂ with an oxide layer of 50% Ra and 50% Th", "family": "dipole layers between amorphous silica and largely crystalline hafnia", "design": {"dopant": "Ra", "codopant": "Th", "share": 50}, "added_cations_1e14_per_cm2": {"Ra": 3.63, "Th": 3.63}, "method": "Learned potentials made this structure. NEP89 quenched the two films, and PET-MAD relaxed them, and then, with every mass set to 25 u, melted the middle of the stack at 5000 K, held it at 3200 K for 4.5 ps, cooled it to 1400 K in 9 ps and then to 100 K, and relaxed it. r²SCAN at 500 eV (PAW, Γ point, dipole correction) then relaxed it for up to 12 steps, towards 0.12 eV/Å. Atoms tagged 0 stayed where the potentials put them, and those tagged 2 moved as one body. The undoped stacks' and crystalline oxides' values were calculated beforehand in the DFT code, with the same PAW files. A threshold shift is the vacuum step of a blank, which is the same stack with a layer of HfO₂, less this stack's.", "check_against_measurements": "This method missed its check: for six elements, differences between mean shifts were 0.32 V off, where 0.25 was allowed and predicting no change gives 0.44. That supports a large change's direction, and not its size. The other quantities are unchecked. No measured shift was compared for Ra. No measured shift was compared for Th.", "limits": "There is no silicon channel, gate metal or fixed charge, and the layer was put at the interface by hand. The potentials have no explicit long-range electrostatics. PET-MAD's energies favour large dipoles more than r²SCAN's do, so it probably exaggerates differences between layers. The slab's free faces can set its gap. The melt's height is fixed by an assumed volume for each oxide, which the added thickness mostly repeats.", "note": "This is one small glass. Its step scatters from glass to glass by 0.6 to 1.2 V, depending on the layer, so only the mean of many is a prediction. A state's shares are as the DFT code divides it among the atoms, and another division would give other shares.", "zero_of_the_shifts": "The blank only adds HfO₂ to HfO₂, which should shift nothing, yet its vacuum step lies 0.26 ± 0.05 V from that of the stack with no layer, for an unknown cause. So the zero of these shifts is unsure by about that much, and those from the blank were mostly more negative than the measured ones.", "threshold_shift_of_all_cells_V": {"mean": -0.759, "standard_error": 0.076, "cells": 128, "mean_from_the_stack_with_no_layer": -0.494}, "r2SCAN": {"vacuum_step_hafnia_less_silica_eV": -0.991, "slab_gap_eV": 4.088, "highest_filled_state_shares": {"O": 0.95, "Si": 0.0, "Hf": 0.05, "Th": 0.0, "Ra": 0.0}, "lowest_empty_state_shares": {"O": 0.57, "Si": 0.04, "Hf": 0.07, "Th": 0.06, "Ra": 0.25}, "threshold_shift_V": -0.471, "largest_force_left_eV_per_angstrom": 0.107, "dopants": {"Ra": {"effective_coordination_number": 5.58, "oxygen_bond_angstrom": 2.812, "share_of_its_oxygens_on_Si": 0.33, "share_of_its_oxygens_on_Hf": 0.61}, "Th": {"effective_coordination_number": 6.18, "oxygen_bond_angstrom": 2.342, "share_of_its_oxygens_on_Si": 0.5, "share_of_its_oxygens_on_Hf": 0.45}}, "Si_O_Si_bridges": 42, "oxygens_on_one_Si": 12, "O_O_bonds": 0}, "structure_from_the_learned_potentials": {"cell_angstrom": [10.5, 10.5, 30.0], "elements": "O Si O O O O O O O O O O O Si Si Si O O Si Si O O O O Si Si O Si Si O Si O Si O O O O Si O Si Si O O O Si O O O O O Si O O O O O O O Si O Si O Si O O Si Si Si Si O O O Hf O O Hf Hf O O O O O O O O O O O O Hf O O O Hf O Hf O O O O O O Hf O Hf O O Hf Hf Hf O O Hf O O O Hf Hf O O O O Hf O Hf Hf O Hf O Hf O Hf O O Hf Hf O O O Hf O O O Hf O O O Th Th Th Ra Ra O O Th O O O O O Ra O Ra O", "tags": "01100111000100001100110111110001100100111000001010010110000111100011001111121122222111212221111211212221112211212222112211212122112221122211121211111111111111111111", "positions_angstrom": [[9.02, 7.674, 6.133], [8.068, 9.295, 12.34], [3.318, 7.144, 10.654], [6.569, 7.898, 8.743], [5.704, 0.952, 7.785], [7.0, 0.747, 15.779], [7.031, 8.175, 12.873], [2.368, 1.796, 9.839], [7.184, 9.766, 6.196], [5.627, 4.313, 5.567], [6.888, 3.154, 7.452], [9.007, 3.366, 12.27], [9.786, 10.264, 6.093], [10.114, 6.482, 6.471], [3.222, 9.884, 6.414], [6.782, 3.162, 5.824], [9.544, 8.524, 12.409], [5.26, 7.136, 14.395], [4.653, 4.762, 6.833], [9.652, 3.538, 6.108], [5.513, 5.84, 10.396], [0.781, 7.431, 10.626], [3.261, 10.345, 7.966], [5.931, 2.794, 9.815], [6.783, 6.797, 13.698], [2.11, 7.842, 9.828], [2.071, 9.489, 9.917], [9.896, 7.281, 11.39], [9.175, 4.836, 8.73], [6.327, 1.685, 5.333], [5.993, 0.391, 6.261], [7.707, 9.63, 10.76], [2.45, 2.927, 11.039], [0.166, 2.249, 5.966], [3.303, 5.57, 6.408], [9.984, 5.84, 12.177], [5.41, 5.811, 7.799], [2.508, 6.942, 6.826], [2.949, 1.979, 12.279], [4.411, 1.713, 12.969], [7.921, 8.6, 9.484], [2.224, 7.022, 8.418], [3.272, 8.268, 6.333], [9.987, 6.098, 8.063], [8.67, 9.215, 6.624], [1.891, 0.118, 5.792], [8.725, 7.392, 10.26], [4.352, 3.371, 7.67], [5.63, 1.247, 12.081], [10.084, 5.055, 5.661], [0.534, 0.724, 6.496], [9.914, 4.371, 10.039], [1.067, 7.062, 6.114], [3.35, 4.254, 10.648], [7.646, 6.7, 15.068], [8.748, 9.251, 8.245], [8.274, 3.358, 5.252], [9.363, 3.619, 7.691], [5.638, 2.512, 8.258], [9.55, 1.371, 15.155], [8.054, 1.224, 14.561], [4.874, 3.265, 13.371], [10.121, 4.28, 11.618], [4.597, 10.316, 5.693], [0.81, 0.624, 8.125], [6.348, 6.304, 8.999], [4.0, 5.734, 11.055], [3.918, 6.172, 14.219], [2.168, 0.381, 9.015], [7.698, 5.417, 8.994], [8.107, 0.072, 13.341], [1.093, 3.556, 11.738], [7.311, 7.661, 19.469], [5.429, 8.881, 19.206], [7.278, 0.894, 20.668], [2.01, 0.796, 24.315], [2.014, 10.252, 20.591], [0.385, 7.412, 17.129], [3.759, 7.195, 24.747], [3.759, 10.002, 24.688], [7.258, 10.004, 24.695], [7.261, 1.945, 24.746], [3.76, 4.753, 24.693], [7.29, 3.648, 20.949], [3.756, 6.151, 20.82], [0.307, 6.144, 20.778], [9.0, 4.799, 22.739], [5.299, 3.682, 19.092], [9.008, 7.521, 22.932], [9.009, 0.799, 24.318], [5.508, 10.047, 22.734], [3.72, 8.91, 21.083], [3.712, 3.626, 21.048], [5.48, 10.328, 20.607], [0.261, 3.632, 21.086], [2.01, 6.047, 24.32], [1.892, 1.081, 18.927], [2.626, 6.922, 14.801], [8.999, 10.048, 22.734], [7.299, 8.928, 21.065], [7.258, 4.755, 24.701], [5.509, 4.799, 22.738], [5.511, 0.798, 24.319], [1.311, 4.703, 16.218], [5.503, 4.975, 20.64], [2.052, 6.287, 18.886], [3.759, 1.943, 24.745], [0.26, 3.384, 23.22], [2.045, 4.945, 20.601], [0.286, 7.576, 19.349], [2.007, 4.795, 22.737], [7.107, 7.937, 17.405], [3.762, 8.633, 23.217], [2.01, 2.268, 22.928], [5.51, 7.52, 22.934], [2.007, 10.044, 22.732], [3.758, 7.602, 19.435], [9.026, 5.037, 20.595], [0.257, 10.003, 24.685], [0.26, 7.195, 24.745], [8.987, 6.405, 18.995], [2.046, 8.819, 19.111], [0.26, 8.632, 23.216], [0.274, 8.88, 21.024], [7.26, 3.388, 23.222], [9.046, 10.302, 20.615], [7.261, 7.197, 24.748], [3.76, 3.384, 23.219], [1.954, 3.594, 19.081], [0.318, 2.325, 19.493], [0.261, 1.944, 24.744], [9.008, 6.049, 24.323], [5.512, 2.271, 22.934], [7.279, 6.147, 20.867], [2.05, 6.428, 16.715], [5.511, 6.048, 24.324], [9.01, 2.272, 22.932], [0.258, 4.753, 24.691], [9.24, 1.092, 18.876], [3.669, 2.344, 19.153], [5.603, 6.361, 19.043], [2.01, 7.518, 22.93], [3.738, 0.931, 20.699], [7.259, 8.638, 23.22], [9.262, 3.731, 18.969], [3.832, 2.252, 17.03], [3.876, 7.355, 17.276], [5.427, 2.864, 15.57], [7.271, 2.419, 18.976], [6.746, 3.322, 11.867], [9.159, 9.415, 16.497], [1.542, 2.424, 15.018], [6.795, 5.428, 12.887], [4.293, 5.016, 15.359], [5.886, 6.253, 16.748], [0.272, 0.928, 20.947], [4.107, 1.081, 14.443], [9.087, 8.914, 19.11], [3.885, 5.723, 12.679], [5.412, 1.029, 18.813], [4.693, 9.988, 16.646], [7.331, 2.603, 14.109], [9.294, 5.056, 16.296], [6.814, 4.115, 16.852]]}, "structure_after_r2SCAN": {"cell_angstrom": [10.5, 10.5, 30.0], "elements": "O Si O O O O O O O O O O O Si Si Si O O Si Si O O O O Si Si O Si Si O Si O Si O O O O Si O Si Si O O O Si O O O O O Si O O O O O O O Si O Si O Si O O Si Si Si Si O O O Hf O O Hf Hf O O O O O O O O O O O O Hf O O O Hf O Hf O O O O O O Hf O Hf O O Hf Hf Hf O O Hf O O O Hf Hf O O O O Hf O Hf Hf O Hf O Hf O Hf O O Hf Hf O O O Hf O O O Hf O O O Th Th Th Ra Ra O O Th O O O O O Ra O Ra O", "tags": "01100111000100001100110111110001100100111000001010010110000111100011001111121122222111212221111211212221112211212222112211212122112221122211121211111111111111111111", "positions_angstrom": [[9.02, 7.674, 6.133], [8.068, 9.102, 12.331], [3.317, 7.123, 10.679], [6.569, 7.898, 8.743], [5.704, 0.952, 7.785], [7.082, 0.551, 15.934], [7.057, 7.888, 12.671], [2.386, 1.822, 9.732], [7.184, 9.766, 6.196], [5.627, 4.313, 5.567], [6.888, 3.154, 7.452], [9.215, 3.25, 12.386], [9.786, 10.264, 6.093], [10.114, 6.482, 6.471], [3.222, 9.884, 6.414], [6.782, 3.162, 5.824], [9.58, 8.422, 12.409], [5.372, 6.793, 14.23], [4.653, 4.762, 6.833], [9.652, 3.538, 6.108], [5.519, 5.895, 10.358], [0.792, 7.43, 10.577], [3.261, 10.345, 7.966], [5.928, 2.783, 9.805], [6.886, 6.497, 13.494], [2.14, 7.843, 9.833], [2.091, 9.495, 9.926], [9.933, 7.222, 11.351], [9.175, 4.836, 8.73], [6.327, 1.685, 5.333], [5.993, 0.391, 6.261], [7.762, 9.581, 10.777], [2.533, 2.942, 10.917], [0.166, 2.249, 5.966], [3.303, 5.57, 6.408], [10.064, 5.786, 12.12], [5.41, 5.811, 7.799], [2.508, 6.942, 6.826], [3.066, 1.946, 12.102], [4.511, 1.481, 12.743], [7.935, 8.57, 9.48], [2.224, 7.022, 8.418], [3.272, 8.268, 6.333], [9.987, 6.098, 8.063], [8.67, 9.215, 6.624], [1.891, 0.118, 5.792], [8.756, 7.355, 10.226], [4.352, 3.371, 7.67], [5.712, 0.977, 11.855], [10.084, 5.055, 5.661], [0.534, 0.724, 6.496], [9.802, 4.27, 10.062], [1.067, 7.062, 6.114], [3.368, 4.259, 10.418], [7.816, 6.38, 14.807], [8.748, 9.251, 8.245], [8.274, 3.358, 5.252], [9.363, 3.619, 7.691], [5.638, 2.512, 8.258], [9.618, 1.041, 15.189], [8.108, 0.919, 14.669], [5.055, 2.982, 13.219], [10.202, 4.218, 11.618], [4.597, 10.316, 5.693], [0.81, 0.624, 8.125], [6.348, 6.304, 8.999], [4.02, 5.684, 10.955], [3.98, 5.887, 14.088], [2.168, 0.381, 9.015], [7.698, 5.417, 8.994], [8.038, -0.285, 13.5], [1.204, 3.565, 11.642], [7.498, 7.029, 19.248], [5.587, 8.24, 18.99], [7.441, 0.24, 20.348], [2.181, 0.138, 24.049], [2.168, 9.594, 20.345], [0.534, 6.807, 16.91], [3.93, 6.536, 24.481], [3.93, 9.344, 24.422], [7.428, 9.345, 24.429], [7.432, 1.287, 24.48], [3.93, 4.094, 24.427], [7.46, 2.991, 20.65], [3.939, 5.482, 20.557], [0.467, 5.479, 20.497], [9.17, 4.141, 22.473], [5.475, 3.003, 18.806], [9.179, 6.862, 22.666], [9.179, 0.14, 24.052], [5.679, 9.389, 22.468], [3.878, 8.256, 20.842], [3.889, 2.965, 20.785], [5.637, 9.693, 20.352], [0.408, 2.974, 20.828], [2.18, 5.388, 24.054], [2.054, 0.419, 18.714], [2.703, 6.667, 14.649], [9.169, 9.389, 22.468], [7.477, 8.288, 20.824], [7.428, 4.096, 24.435], [5.679, 4.14, 22.472], [5.681, 0.139, 24.053], [1.477, 4.172, 15.877], [5.693, 4.306, 20.355], [2.236, 5.629, 18.627], [3.93, 1.284, 24.479], [0.431, 2.725, 22.954], [2.209, 4.308, 20.337], [0.439, 6.927, 19.086], [2.178, 4.136, 22.471], [7.285, 7.467, 17.216], [3.932, 7.974, 22.951], [2.181, 1.61, 22.662], [5.68, 6.861, 22.668], [2.178, 9.385, 22.466], [3.932, 6.968, 19.201], [9.174, 4.357, 20.312], [0.428, 9.344, 24.419], [0.431, 6.536, 24.479], [9.124, 5.74, 18.741], [2.21, 8.165, 18.881], [0.431, 7.973, 22.95], [0.441, 8.222, 20.776], [7.43, 2.73, 22.956], [9.215, 9.652, 20.348], [7.432, 6.538, 24.482], [3.931, 2.725, 22.953], [2.109, 2.942, 18.853], [0.473, 1.662, 19.246], [0.432, 1.285, 24.478], [9.179, 5.391, 24.057], [5.682, 1.612, 22.668], [7.444, 5.503, 20.64], [2.207, 5.847, 16.495], [5.681, 5.39, 24.058], [9.18, 1.613, 22.666], [0.429, 4.095, 24.425], [9.41, 0.419, 18.619], [3.824, 1.694, 18.954], [5.796, 5.718, 18.784], [2.18, 6.859, 22.664], [3.887, 0.278, 20.497], [7.43, 7.979, 22.954], [9.41, 3.051, 18.68], [3.874, 1.65, 16.82], [4.031, 6.84, 17.075], [5.4, 2.474, 15.462], [7.433, 1.714, 18.615], [6.935, 3.018, 11.84], [9.298, 8.75, 16.198], [1.612, 1.908, 14.669], [6.873, 5.157, 12.637], [4.306, 4.692, 15.2], [6.058, 5.849, 16.506], [0.428, 0.278, 20.712], [4.17, 0.748, 14.149], [9.268, 8.248, 18.873], [3.912, 5.46, 12.551], [5.525, 0.384, 18.583], [4.754, 9.454, 16.411], [7.408, 2.242, 14.07], [9.414, 4.431, 16.059], [6.875, 3.712, 16.604]]}, "run_times": ["melt and quench of 2 cells with the learned potential PET-MAD, 64 runs (164 atoms): 2,146 to 8,077 s each on 4 vCPUs (AMD EPYC, Intel Xeon).", "r²SCAN relaxation, 128 runs (164 atoms): 296 to 2,464 s each on 16 vCPUs (AMD EPYC, Intel Xeon).", "HSE06 single point, 4 runs (164 atoms): 992 to 1,272 s each on 16 vCPUs (Intel Xeon)."]}